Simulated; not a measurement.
{"formula": "V2Te2O9", "space_group": "P2_1/c", "property": "point defect", "of": {"defect": "Te on V's site", "site": ["V", "4e", -0.0012, 0.249, 0.0397]}, "method": {"name": "r²SCAN supercell at one k-point, searched from several starting structures in PBEsol, relaxed in VASP, given its energies by single points in our DFT code, corrected for its size, and set against HSE06's band edges", "program": "VASP 6.6.1 for the supercells' structures, with our DFT code for their energies, our DFT code for the band edges and the permittivity, and pydefect 0.10.1 for the correction", "known_error": "This sort of defect wasn't checked systematically, but donors' levels deeper than 0.1 eV were 0.4 eV from measured ones on average, and anion vacancies' 0.6 eV; formation energies were 0.5 eV off for Schottky and Frenkel pairs, nearly all in halides, and a like calculation of neutral oxygen vacancies was 0.8 eV off. All those tests but the oxygen vacancies' had VASP's energies for the supercells, and not our DFT code's. The cells weren't relaxed again in our DFT code, which would usually change the energies only slightly. A capture's relaxation and emission peak are more sensitive to that."}, "notes": ["Charges from +1 to −1 were calculated, in a supercell of 104 atoms whose images lie 12.0 Å apart. There, at one mean-value k-point, away from Γ, VASP relaxed twelve defect structures with PBEsol, and then, with r²SCAN, the best at each charge that the defect held. A relaxation stops, often at its first step in the second functional, once it is predicted to gain under 4 meV more in the first or 8 meV in the second, and that gain is counted. One that runs out of steps may have up to 50 meV left. The size correction (after Kumagai and Oba) uses a static permittivity of 14 to 22 by axis. Of two sites it is on the one that is lowest at a charge of +1, by 0.72 eV in PBEsol. Its other charges were started only there, and on another site its levels may differ.", "The remaining notes are on the crystal's structure and ground state.", "In our tests on thirteen oxides of pentavalent V, the gap in r²SCAN was from 13% narrower than the measured one to 30% wider, and more often wider."], "caution": "Some of these results are doubtful; see the notes after them.", "values": {"host_band_gap_eV": 3.23, "stable_charges": [1, 0, -1], "transition_levels": [{"charges": "+1/0", "above_valence_band_eV": 2.35, "below_conduction_band_eV": 0.89}, {"charges": "0/-1", "above_valence_band_eV": 2.51, "below_conduction_band_eV": 0.72}], "formation_energy_with_fermi_level_at_valence_band_top_eV": {"+1": -1.0, "0": 1.34, "-1": 3.85}, "formation_energy_with_fermi_level_in_mid_gap_eV": 0.61, "growth_for_these_energies": {"favours_the_defect": "most", "chemical_potentials_from_elements_at_0_K_eV": {"Te": -0.98, "V": -5.94}, "in_equilibrium_with": ["O₂ gas at 1000 K and 1 bar", "solid TeO₂ from our own calculations"]}, "opposite_growth": {"chemical_potentials_from_elements_at_0_K_eV": {"Te": -0.53, "V": -5.34}, "in_equilibrium_with": ["solid V₂O₅ from our own calculations", "solid VO(TeO₃) from the Materials Project"], "adds_to_formation_energy_eV": 0.15}, "unpaired_electrons": {"+1": 0, "0": 1, "-1": 0}, "capture_of_a_carrier": {"charge_before": 0, "captures": "hole", "zero_phonon_line_eV": 2.35, "relaxation_energy_eV": null, "mean_phonon_energy_meV": null, "huang_rhys_factor": null, "classical_barrier_to_nonradiative_capture_eV": null, "emission_peak_if_radiative_eV": null, "emission_width_at_300_K_eV": null}}, "structure": {"cell": {"a": 7.23, "b": 9.583, "c": 10.112, "beta": 93.96}, "sites": [["V", "4e", -0.0012, 0.249, 0.0397], ["V", "4e", 0.2915, 0.537, 0.2645], ["Te", "4e", 0.1377, 0.0205, 0.2881], ["Te", "4e", 0.4565, 0.2207, 0.5623], ["O", "4e", 0.0727, 0.6378, 0.57], ["O", "4e", 0.0611, 0.6394, 0.3058], ["O", "4e", 0.0951, 0.0601, 0.6739], ["O", "4e", 0.1695, 0.1512, 0.4292], ["O", "4e", 0.1906, 0.6417, 0.9498], ["O", "4e", 0.2435, 0.1963, 0.125], ["O", "4e", 0.3472, 0.0422, 0.8983], ["O", "4e", 0.4081, 0.7024, 0.2802], ["O", "4e", 0.4452, 0.0418, 0.6433]], "relaxed_in": "r²SCAN", "starting_structure": "a measured one from the Crystallography Open Database"}, "ground_state": {"method": "r²SCAN", "program": "our DFT code", "energy_above_hull_meV_per_atom": 0, "magnetic_order": "none"}, "notes_on_the_results": {"notes": ["Aligned by the mean electrostatic potential, HSE06's valence-band top lies 0.51 eV below r²SCAN's, and its conduction-band bottom 0.56 eV above r²SCAN's, whose gap is 2.16 eV with the supercell's settings. These values leave out spin–orbit coupling, which hardly changes the ground state's gap. Unless it is said below, a deep level stays put while those edges move, so its depth changes by that edge's shift.", "The formation energies and levels are from single points in our DFT code with r²SCAN, at the same k-point, on the structures that VASP relaxed: the perfect cell's and the defect's at charges of +1, 0 and −1. The elements' energies are our DFT code's too, as the chemical potentials are. The structures, the spins, the orbitals that decide which states count and the relaxation that follows a capture are VASP's. So are r²SCAN's own gap and band edges above, and the energy by which the perfect crystal traps a carrier, which therefore compares only roughly with the energies here.", "At a charge of +1, it has 6 O at 1.81 to 2.13 Å, where V had 5 O at 1.60 to 1.98 Å. At a charge of 0, with one unpaired electron and 70% of the atoms' spin on one V, it has 6 O at 1.82 to 2.12 Å, where V had 5 O at 1.60 to 1.98 Å. At a charge of −1, it has 6 O at 1.98 to 2.41 Å, where V had 6 O at 1.60 to 2.35 Å.", "At a charge of 0 the defect can capture a hole from the valence-band top, which frees 2.35 eV. The energy that the atoms then give to phonons is too sensitive to the small forces that were left on the initial structure, so it isn't given, and nor is what follows from it. Any error in HSE06's gap passes into these energies. The hole is taken from its band's edge, though by this method it first traps itself in this crystal, by 0.37 eV, which would lower the zero-phonon line by as much.", "O₂ is taken as no richer than at 1000 K and 1 bar, and all else is at 0 K. With the Fermi level less than 1.00 eV above the valence-band top its energy is below zero, so it would form until it had pushed the Fermi level back.", "By this method, the last electron at a charge of −1 is bound hardly more deeply, if at all, than one that traps itself in the perfect crystal, which gains 0.60 eV with its self-interaction avoided. So it may belong or pass to the host, and that charge may not be stable. The charge 0 is stable by only 0.08 eV, which is within this method's error, so it may not be stable at all. Only the nearest neighbours are listed, so longer bonds may be left out. In such a compound of V, HSE06's gap may be too wide as well as too narrow, and the levels' depths err with it. The edges' error also passes into the formation energies of charged states, and of those with a shallow or localised carrier."]}, "run_times": {"this_property": ["Our DFT code, r²SCAN single point (52 atoms, 16 k-points): 13 s on 16 vCPUs (AMD EPYC).", "Our DFT code, HSE06 single point with band energies (52 atoms, 16 k-points, bands at 3 k-points): 6.9 min on 32 vCPUs (AMD EPYC).", "Our DFT code, r²SCAN single point with band energies (52 atoms, 36 k-points, bands at 4 k-points): 22 s on 16 vCPUs (AMD EPYC).", "Our DFT code, r²SCAN DFPT Γ-point phonons, permittivity and Born charges with their ground state (52 atoms, 24 k-points, further k-points of its own for the field's response): 5.8 min on 16 vCPUs (AMD EPYC).", "pydefect, finite-size charge corrections, 13 runs: 2 to 3 s each on 4 vCPUs, summing to 28 s.", "Our DFT code, r²SCAN single point, 4 runs (104 atoms, 1 k-point): from 38 s (charged cell) to 1.8 min (spin-polarised) on 4 vCPUs (Intel Xeon), summing to 5.1 min.", "Its runs, timed or not, include those on the perfect crystal, and any on an element, but not those behind its hull of competing phases."]}}